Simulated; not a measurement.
{"formula": "NaTlMg2F6", "space_group": "P4/mmm", "property": "effective masses", "method": {"name": "r²SCAN without spin–orbit coupling or phonons, as the bare bands' conductivity masses, averaged over each edge's carriers at 300 K", "program": "The DFT code and BoltzTraP2 26.3.1", "known_error": "Without spin–orbit coupling, masses in compounds of Tl, Pb, Bi, Po or At can be far off, and in our tests on two lead chalcogenides were about four times the measured ones or more."}, "notes": ["A carrier's mass is the harmonic mean over directions.", "The distance to the next band is the least at one k-point, among the states within 0.1 eV of the edge.", "Spin–orbit coupling on its heavy atoms can change the masses markedly.", "Values are capped at 50 mₑ. A heavier mass is only rough, and the interpolation's noise can make it far too light.", "The remaining notes are on the crystal's structure and ground state.", "Without spin–orbit coupling, the gap in r²SCAN of a halide of Tl or Pb is typically about 10% too narrow.", "With spin–orbit coupling a gap in r²SCAN is usually too narrow, so it needn't be nearer the real one than the gap without."], "values": {"electron_mass_mₑ": 0.62, "electron_masses_by_direction_mₑ": {"in the ab plane": 0.45, "along c": 2.4}, "electron_density_of_states_mass_mₑ": 1.6, "effective_density_of_conduction_states_at_300_K_per_cm3": 4.9e+19, "conduction_bottom_at": "X", "distance_to_the_next_conduction_band_eV": 1.63, "hole_mass_mₑ": 1.4, "hole_masses_by_direction_mₑ": {"in the ab plane": 0.92, "along c": "over 50"}, "hole_density_of_states_mass_mₑ": 4.6, "effective_density_of_valence_states_at_300_K_per_cm3": 2.5e+20, "valence_top_at": "R", "distance_to_the_next_valence_band_eV": 1.8}, "structure": {"cell": {"a": 3.984, "c": 7.974}, "sites": [["Na", "1a", 0, 0, 0], ["Tl", "1b", 0, 0, 0.5], ["Mg", "2h", 0.5, 0.5, 0.2424], ["F", "1c", 0.5, 0.5, 0], ["F", "1d", 0.5, 0.5, 0.5], ["F", "4i", 0, 0.5, 0.2342]], "relaxed_in": "r²SCAN", "starting_structure": "a calculated one, made by putting other elements into a structure from the Materials Project or the Crystallography Open Database and relaxing it with the learned potential PET-OMat"}, "ground_state": {"method": "r²SCAN", "program": "dft", "energy_above_hull_meV_per_atom": 27, "magnetic_order": "none"}, "notes_on_the_results": {"notes": ["The valence band comes within 0.02 eV of its top at X too.", "Holes, whose edge lies at R: 0.92 mₑ in the ab plane and 2800 along c, with a harmonic mean of 1.39. Their band comes within 0.02 eV of that edge at X, where the gap counts as direct. Their density-of-states mass, with all bands and valleys, is 4.61 mₑ. At the edge's own wavevector, the next band lies 2.03 eV lower. Among the states within 0.1 eV of the edge, that vertical distance falls to about 1.80 eV."]}, "run_times": {"this_property": ["r²SCAN single point with band energies, 2 runs (10 atoms, 64 k-points): 4 s (bands at 1 k-point) and 5 s (bands at 56 k-points) on 4 vCPUs (Intel Xeon).", "r²SCAN single point with band energies, 5 runs (10 atoms, 64 k-points): from 5 s (bands at 203 k-points) to 10 s (bands at 320 k-points) on 16 vCPUs (Intel Xeon), summing to 32 s.", "BoltzTraP2, band interpolation and Boltzmann transport (10 atoms, 2 bands, 727 irreducible k-points): 22 s on 4 vCPUs (Intel Xeon).", "Together these used 11 vCPU-minutes."]}}